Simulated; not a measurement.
{"formula": "Ge", "crystal": "Ge", "space_group": "Fd-3m", "property": "how much a point defect lowers the lattice thermal conductivity", "of": {"defect": "H on Ge's site", "site": "8a (0.125, 0.125, 0.125)", "charge": -3, "unpaired_electrons": 0, "guest's_distance_from_that_site_in_r²SCAN_Å": 1.02, "masses_amu": {"H": 1.0, "Ge": 72.6}, "1e20_per_cm3_as_percent_of_the_atoms": 0.23}, "series": ["Defects on Ge's site in Ge, at a charge of −3, as scatterers of heat", "H on Ge's site in Ge, at each charge, as a scatterer of heat", "H on Ge's site in different crystals, at a charge of −3, as a scatterer of heat"], "method": {"programs": "VASP 6.6.1 for the forces, phono3py 4.13 for three-phonon scattering and the Boltzmann equation, FourPhonon 1.3 for four-phonon scattering, and our own scripts for the sum over the three lowest branches, isotope scattering (by Tamura's formula), relaxations, force constants and T-matrix", "steps": ["The defect's spin and starting structure were taken from a separate search of ours in VASP, among several structures. By that search's energies in r²SCAN, set against HSE06's band edges, this is its stable charge for Fermi levels from 0.66 to 0.76 eV above the valence-band top, in a gap of 0.76 eV.", "It was relaxed in r²SCAN in supercells of 64 and 216 sites, and from r²SCAN's structure in HSE06 and in PBEsol in 64, each at that method's own lattice constants, in a uniform background charge. Since one k-point can distort a defect in the small supercell, r²SCAN relaxed it there with 4 symmetric ones, and the force that one alone then leaves was taken out of the other two methods' relaxations. Its distances and stretching constants are given for the large supercell in r²SCAN, and for the small one in the other two.", "In each of those, force constants were calculated for the guest and its first neighbours, and for any far-moved or spin-bearing atoms and their neighbours, by moves of ±0.02 Å, with symmetry used for equivalent atoms. In r²SCAN's small supercell that was done for the nearest 17 atoms, out to about the second neighbours, and every method takes the outer ones' part from there. HSE06 and PBEsol take the change from the small supercell to the large one from r²SCAN. Further out, to about 11 Å, the change in the force constants comes from the defect's strain and the pure crystal's third-order constants.", "Each phonon's rate of scattering is the T-matrix's, which holds to all orders for one defect in an endless crystal (after Mingo and others, 2010). It's averaged over the defect's orientations, multiplied by the concentration, and added to the phonon's other rates. A rate that is given for a frequency is a weighted mean over the phonons within about 12% of it, each scaled to it as the fourth power (or within about 20% and as the square, for the pure crystal's). So near a sharp resonance it can be far from the rate at that very frequency. Mass and bonds interfere, so their separate parts don't add up to the whole. A resonance here is a frequency at which one scattering channel's phase shift rises through an odd multiple of π/2, where that channel scatters as strongly as it can. It may be sharp or very broad, and is counted only if the shift goes on by at least 0.1π before it falls back. The shifts are found with the crystal's spectrum smoothed over about 0.2% of its highest frequency, so a resonance that needs a sharper feature of that spectrum, such as a flat band's edge, isn't counted. In 200 tests on coarser grids of frequencies and wavevectors, 96% gave the same result within 3%. In the others the lowest resonance moved by up to 60%, or was found on only one grid.", "The pure crystal was relaxed in each method, at 0 K and with no thermal expansion. HSE06's was relaxed in r²SCAN with the hybrid's change in the forces and stress added, as found in a supercell of 64 atoms.", "Its harmonic force constants come from moving each atom by ±0.02 Å, in r²SCAN in a supercell of 216 atoms. HSE06's and PBEsol's are those, plus the method's own difference from r²SCAN in 64 atoms. Each supercell has one k-point, away from Γ, and a cutoff of 420 eV. The host's Ge has its d shell in the PAW core.", "Its third- and fourth-order constants were fitted to the forces in small, randomly shaken supercells, in r²SCAN and in PBEsol. HSE06 has no fit of its own. It takes r²SCAN's, with the third order multiplied by 1.01, the ratio of the two methods' cubic forces in one shaken supercell.", "The conductivity is the lattice's alone, with three-phonon, four-phonon and natural isotope scattering, and is a mean over directions unless one is named. Relaxation times were summed over a mesh of 29,791 wavevectors, except in the three lowest branches, which our own script summed over 6,000 distinct ones that crowd towards Γ. There the three- and four-phonon rates are interpolated, with the three-phonon ones near Γ calculated on meshes two and four times as fine. For longer waves than were calculated, both are taken to fall as the square of the frequency. What the full solution of the Boltzmann equation adds to the relaxation times' result was taken from a mesh of 9,261 wavevectors, and the tunnelling between branches was added."], "known_error": "This method missed our pass mark against measurements at 300 K. For 11 impurities that give few free carriers, r²SCAN's added thermal resistivity is typically off by a factor of 1.6, either way, where the mark was 1.5. The worst three are off by 2.5 to 3, and the conductivity itself typically by 22%. Of 21 pairs of their samples that differ clearly, 15 are in the right order. A twelfth impurity gave no result. It's much worse for dopants that give free carriers. For five in Si, 3C-SiC and GaN, the measured added resistivity is typically four times r²SCAN's, and can be far more, probably because the carriers' own scattering is left out. So these values aren't those of a crystal with that many free carriers. The change in the force constants is cut off beyond the nearest atoms, in every method alike. Against r²SCAN's own forces for a frozen sound wave, on ten dopants, that put the bonds' part of the scattering off by about 10% in the middle of the acoustic band, and by a typical factor of 1.5 (2.7 at worst) at the lowest frequencies tested, either way. Against published calculations of 12 defects, r²SCAN's added resistivity is within 40% for nine. For three shallow dopants it's about two to four times smaller than theirs, which we haven't explained."}, "results": {"r²SCAN": {"mean_conductivity_at_300_K_without_free_carriers_W_per_m_K": {"pure": 57.9, "1e17 per cm³": 57.6, "1e18 per cm³": 55.5, "1e19 per cm³": 43.4, "1e20 per cm³": 19.3, "1e21 per cm³": 5.11}, "defects_per_cm3_that_lower_it_by": {"a tenth": 2.8e+18, "half": 4e+19}, "with_1e20_defects_per_cm3": {"fall_at_300_K_percent": 67, "added_thermal_resistivity_at_300_K_m_K_per_kW": 35, "conductivity_at_300_K_with_part_of_the_scattering_W_per_m_K": {"the change of mass alone": 47.9, "the change of the bonds alone": 17.9}, "other_conductivities_W_per_m_K": {"at 200 K": {"pure": 90.7, "with_defects": 23.9}, "at 400 K": {"pure": 42.4, "with_defects": 16.4}, "at 600 K": {"pure": 27.0, "with_defects": 12.8}, "with boundaries that limit free paths to 20 nm, at 300 K": {"pure": 8.64, "with_defects": 5.37}, "with boundaries that limit free paths to 100 nm, at 300 K": {"pure": 19.9, "with_defects": 8.42}, "with boundaries that limit free paths to 1000 nm, at 300 K": {"pure": 37.5, "with_defects": 11.8}}, "below_which_half_of_the_heat_is_carried_by_relaxation_times_at_300_K": {"frequency_THz": {"pure": 1.7}, "free_path_nm": {"pure": 270}}, "mean_scattering_rates_of_phonons_at_300_K_per_ns": {"0.5 THz": {"by_their_mass_alone": 0.01, "in_the_pure_crystal": 0.72}, "1 THz": {"by_their_mass_alone": 0.16, "in_the_pure_crystal": 3.2}, "1.5 THz": {"by_their_mass_alone": 0.89, "in_the_pure_crystal": 8.7}, "2 THz": {"by_their_mass_alone": 4.9, "in_the_pure_crystal": 21}, "3 THz": {"by_their_mass_alone": 33, "in_the_pure_crystal": 58}, "4 THz": {"by_their_mass_alone": 55, "in_the_pure_crystal": 55}}}, "lowest_resonance": {"frequency_THz": 1.6}, "the_guest's_neighbours": [{"to": "1 Ge", "distance_Å": 1.55, "stretching_constant_eV_per_Å2": 13.8}, {"to": "3 Ge", "distance_Å": 2.56, "stretching_constant_eV_per_Å2": 0.1}, {"to": "3 Ge", "distance_Å": 3.26, "stretching_constant_eV_per_Å2": 0.3}], "Ge's_neighbours_in_the_pure_crystal": [{"to": "4 Ge", "distance_Å": 2.46, "stretching_constant_eV_per_Å2": 6.8}], "principal_stiffnesses_against_moving_that_atom_alone_eV_per_Å2": {"H": [0.5, 0.5, 14.2], "Ge in the pure crystal": [11.7, 11.7, 11.7]}}, "HSE06": {"mean_conductivity_at_300_K_without_free_carriers_W_per_m_K": {"pure": 63.6, "1e17 per cm³": 63.4, "1e18 per cm³": 61.6, "1e19 per cm³": 50.3, "1e20 per cm³": 23.7, "1e21 per cm³": 6.55}, "defects_per_cm3_that_lower_it_by": {"a tenth": 3.7e+18, "half": 5.1e+19}, "with_1e20_defects_per_cm3": {"fall_at_300_K_percent": 63, "added_thermal_resistivity_at_300_K_m_K_per_kW": 26, "conductivity_at_300_K_with_part_of_the_scattering_W_per_m_K": {"the change of mass alone": 52.4, "the change of the bonds alone": 21.5}, "other_conductivities_W_per_m_K": {"at 200 K": {"pure": 99.6, "with_defects": 30.0}, "at 400 K": {"pure": 46.5, "with_defects": 20.0}, "at 600 K": {"pure": 29.7, "with_defects": 15.4}, "with boundaries that limit free paths to 20 nm, at 300 K": {"pure": 8.86, "with_defects": 5.63}, "with boundaries that limit free paths to 100 nm, at 300 K": {"pure": 20.7, "with_defects": 9.17}, "with boundaries that limit free paths to 1000 nm, at 300 K": {"pure": 39.8, "with_defects": 13.7}}, "below_which_half_of_the_heat_is_carried_by_relaxation_times_at_300_K": {"frequency_THz": {"pure": 1.7}, "free_path_nm": {"pure": 320}}, "mean_scattering_rates_of_phonons_at_300_K_per_ns": {"0.5 THz": {"by_their_mass_alone": 0.0098, "in_the_pure_crystal": 0.64}, "1 THz": {"by_their_mass_alone": 0.16, "in_the_pure_crystal": 2.8}, "1.5 THz": {"by_their_mass_alone": 0.85, "in_the_pure_crystal": 8.0}, "2 THz": {"by_their_mass_alone": 4.5, "in_the_pure_crystal": 18}, "3 THz": {"by_their_mass_alone": 33, "in_the_pure_crystal": 58}}}, "lowest_resonance": {"frequency_THz": 1.8}, "the_guest's_neighbours": [{"to": "1 Ge", "distance_Å": 1.54, "stretching_constant_eV_per_Å2": 14.4}, {"to": "3 Ge", "distance_Å": 2.59, "stretching_constant_eV_per_Å2": 0.2}, {"to": "3 Ge", "distance_Å": 3.24, "stretching_constant_eV_per_Å2": 0.3}], "Ge's_neighbours_in_the_pure_crystal": [{"to": "4 Ge", "distance_Å": 2.46, "stretching_constant_eV_per_Å2": 7.2}], "principal_stiffnesses_against_moving_that_atom_alone_eV_per_Å2": {"H": [0.7, 0.7, 14.2], "Ge in the pure crystal": [12.1, 12.1, 12.1]}}, "PBEsol": {"mean_conductivity_at_300_K_without_free_carriers_W_per_m_K": {"pure": 48.4, "1e17 per cm³": 47.9, "1e18 per cm³": 44.4, "1e19 per cm³": 31.5, "1e20 per cm³": 12.9, "1e21 per cm³": 3.27}, "defects_per_cm3_that_lower_it_by": {"a tenth": 1.3e+18, "half": 2.4e+19}, "with_1e20_defects_per_cm3": {"fall_at_300_K_percent": 73, "added_thermal_resistivity_at_300_K_m_K_per_kW": 57, "conductivity_at_300_K_with_part_of_the_scattering_W_per_m_K": {"the change of mass alone": 41.3, "the change of the bonds alone": 12.9}, "other_conductivities_W_per_m_K": {"at 200 K": {"pure": 77.1, "with_defects": 15.7}, "at 400 K": {"pure": 35.0, "with_defects": 11.1}, "at 600 K": {"pure": 21.8, "with_defects": 8.65}, "with boundaries that limit free paths to 20 nm, at 300 K": {"pure": 7.3, "with_defects": 4.45}, "with boundaries that limit free paths to 100 nm, at 300 K": {"pure": 16.0, "with_defects": 6.53}, "with boundaries that limit free paths to 1000 nm, at 300 K": {"pure": 30.3, "with_defects": 8.35}}, "below_which_half_of_the_heat_is_carried_by_relaxation_times_at_300_K": {"frequency_THz": {"pure": 1.4}, "free_path_nm": {"pure": 370}}, "mean_scattering_rates_of_phonons_at_300_K_per_ns": {"0.5 THz": {"by_their_mass_alone": 0.013, "in_the_pure_crystal": 0.77}, "1 THz": {"by_their_mass_alone": 0.21, "in_the_pure_crystal": 3.5}, "1.5 THz": {"by_their_mass_alone": 1.3, "in_the_pure_crystal": 12}, "2 THz": {"by_their_mass_alone": 7.1, "in_the_pure_crystal": 34}, "3 THz": {"by_their_mass_alone": 38}, "4 THz": {"by_their_mass_alone": 12, "in_the_pure_crystal": 99}}}, "lowest_resonance": {"frequency_THz": 1.1}, "the_guest's_neighbours": [{"to": "1 Ge", "distance_Å": 1.58, "stretching_constant_eV_per_Å2": 12.0}, {"to": "3 Ge", "distance_Å": 2.52, "stretching_constant_eV_per_Å2": 0.1}], "Ge's_neighbours_in_the_pure_crystal": [{"to": "4 Ge", "distance_Å": 2.47, "stretching_constant_eV_per_Å2": 6.6}], "principal_stiffnesses_against_moving_that_atom_alone_eV_per_Å2": {"H": [0.4, 0.4, 11.6], "Ge in the pure crystal": [10.9, 10.9, 10.9]}}}, "structure": {"host": {"cell_in_Å": {"r²SCAN": {"a": 5.68}, "HSE06": {"a": 5.675}, "PBEsol": {"a": 5.701}}, "sites_in_r²SCAN": [["Ge", "8a", 0.125, 0.125, 0.125]], "origin_choice": 2, "starting_structure": "a measured one from the Crystallography Open Database"}, "the_guest's_place_in_r²SCAN_as_fractions_of_the_cell": [0.022, 0.228, 0.228], "nearby_atoms_in_r²SCAN_in_Å_from_the_guest_with_x_along_a_and_y_in_the_plane_of_a_and_b": [["H", 0.0, 0.0, 0.0], ["Ge", -0.9, 0.9, 0.89], ["Ge", 1.76, -1.77, 0.57], ["Ge", 1.76, 0.57, -1.77], ["Ge", -0.57, -1.77, -1.77], ["Ge", 0.6, 2.26, 2.26], ["Ge", -2.27, -0.6, 2.26], ["Ge", -2.27, 2.26, -0.6], ["Ge", 3.36, 2.16, -0.67], ["Ge", 3.36, -0.67, 2.16], ["Ge", -2.17, -3.37, -0.67], ["Ge", 0.67, 2.16, -3.37], ["Ge", -2.16, -0.67, -3.37], ["Ge", 0.67, -3.37, 2.16], ["Ge", 2.03, 0.8, 3.64], ["Ge", -0.81, -2.03, 3.64], ["Ge", 2.03, 3.64, 0.8], ["Ge", -3.64, -2.03, 0.8], ["Ge", -0.81, 3.64, -2.04], ["Ge", -3.64, 0.8, -2.04]]}, "notes": {"on all the methods": ["These values are for this defect alone, spread at random, with no clusters or precipitates. The higher concentrations may be far more than the crystal can dissolve.", "A charged defect comes with free carriers or with other defects that balance its charge, and their own scattering is left out, as is any heat that carriers conduct. For a shallow dopant, the free carriers can scatter more than the dopant does.", "In r²SCAN the guest has moved 1.0 Å off the site of the Ge that it replaces, so it isn't a plain substitution, and is more like an interstitial beside a vacancy.", "Spin–orbit coupling is left out.", "In r²SCAN, the added resistivity at 1e20 per cm³ changes by 2.6% without the finest mesh of wavevectors, by relaxation times, and by 0.84% if the second neighbours' own force constants come from the strain alone.", "The pure crystal's band gap closes, or nearly so, at Γ in PBEsol. The supercells' k-points avoid Γ, and have a gap.", "The pure crystal's own force constants and scattering rates were calculated once beforehand, in 178 core-hours, which the runs below leave out.", "VASP prints its BRMIX warning once in a charged cell's first, rough run, since that starts from neutral atoms' density. That one is harmless."], "on r²SCAN": ["The guest is held so loosely that it would move by 0.33 Å (root mean square) along its softest direction at 300 K, against 0.08 Å in the pure crystal. Harmonic force constants describe that poorly, so these values are rough.", "Its highest filled level lies only 0.34 eV below the lowest empty one of that spin. The force constants are sensitive to that gap, and phonons may also scatter by exciting the electrons, which is left out."], "on HSE06": ["The guest is held so loosely that it would move by 0.27 Å (root mean square) along its softest direction at 300 K, against 0.08 Å in the pure crystal. Harmonic force constants describe that poorly, so these values are rough."], "on PBEsol": ["The guest is held so loosely that it would move by 0.51 Å (root mean square) along its softest direction at 300 K, against 0.09 Å in the pure crystal. Harmonic force constants describe that poorly, so these values are rough.", "Its highest filled level lies only 0.11 eV below the lowest empty one of that spin. The force constants are sensitive to that gap, and phonons may also scatter by exciting the electrons, which is left out.", "Left free, it lost some of the symmetry of r²SCAN's structure in the small supercell, but gained under 1 meV by that. The single k-point lacks that symmetry too and is the likely cause, so it was relaxed again with the symmetry held, and that is the structure used."]}, "run_times": ["r²SCAN relaxation in VASP, 2 runs (64 to 216 atoms): 631 to 655 s each on 32 vCPUs (AMD EPYC).", "r²SCAN relaxation in VASP (64 atoms): 87 s on 16 vCPUs (AMD EPYC).", "r²SCAN force constants in VASP (64 atoms): 1,191 s on 16 vCPUs (AMD EPYC).", "the change in the force constants, and the supercell's stability, 4 runs: 1 to 2 s each on 4 vCPUs (AMD EPYC, Intel Xeon).", "r²SCAN force constants in VASP, 5 runs (216 atoms): 988 to 2,613 s each on 32 vCPUs (AMD EPYC, Intel Xeon).", "the T-matrix, and the Boltzmann equation in phono3py, 3 runs: 354 to 396 s each on 16 vCPUs (AMD EPYC, Intel Xeon).", "the scattering's phase shifts, for any resonances, 3 runs: 87 to 97 s each on 16 vCPUs (AMD EPYC, Intel Xeon).", "HSE06 relaxation in VASP (64 atoms): 555 s on 16 vCPUs (AMD EPYC).", "HSE06 force constants in VASP, 2 runs (64 atoms): 690 to 1,668 s each on 16 vCPUs (AMD EPYC, Intel Xeon).", "PBEsol relaxation in VASP, 2 runs (64 atoms): 83 to 109 s each on 16 vCPUs (Intel Xeon).", "PBEsol force constants in VASP (64 atoms): 498 s on 16 vCPUs (Intel Xeon)."]}